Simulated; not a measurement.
{"formula": "Sr2Pa(SH)S4", "space_group": "Cmc2_1", "property": "band gap", "method": {"name": "HSE06, without phonons or spin–orbit coupling, but for the values that name the coupling", "program": "dft", "known_error": "In our three tests on gaps that end in an empty f level, HSE06 without spin–orbit coupling lay 0 to 1.1 eV above the measured optical gap."}, "notes": ["The change that spin–orbit coupling makes to the gap is from HSE06 made self-consistent with it.", "Coordinates of k are in the reciprocal axes of the conventional cell.", "The remaining notes are on the crystal's structure and ground state.", "Few compounds of Pa have been made, so a missing competing phase is likelier than usual."], "values": {"band_gap_eV": 2.47, "gap_type": "indirect", "valence_top_at": "Γ", "conduction_bottom_at": "zone-boundary point k = (0, 1, 0)", "least_direct_gap_eV": 2.52, "least_direct_gap_at": "zone-boundary point k = (0, 1, 0)", "band_gap_with_spin_orbit_eV": 2.42, "least_direct_gap_with_spin_orbit_eV": 2.48}, "structure": {"cell": {"a": 4.117, "b": 17.076, "c": 12.152}, "sites": [["Sr", "4a", 0, 0.1068, 0], ["Sr", "4a", 0, 0.1245, 0.3579], ["Pa", "4a", 0, 0.1955, 0.664], ["H", "4a", 0, 0.4728, 0.2934], ["S", "4a", 0, 0.0538, 0.6276], ["S", "4a", 0, 0.2891, 0.0178], ["S", "4a", 0, 0.3059, 0.3093], ["S", "4a", 0, 0.3507, 0.6739], ["S", "4a", 0, 0.4992, 0.8974]], "relaxed_in": "r²SCAN", "starting_structure": "a calculated one from the Alexandria database"}, "ground_state": {"method": "r²SCAN", "program": "dft", "energy_above_hull_meV_per_atom": 0, "band_gap_eV": 1.75, "band_gap_with_spin_orbit_eV": 1.52, "magnetic_order": "none"}, "run_times": {"this_property": ["HSE06 single point with band energies, 2 runs (18 atoms): 88 s (10 k-points, bands at 2 k-points) and 3.6 min (24 k-points, bands at 5 k-points) on 16 vCPUs (Intel Xeon).", "HSE06+SOC single point with band energies (18 atoms, 10 k-points, bands at 2 k-points): 18 min on 16 vCPUs (Intel Xeon).", "Together these used 6.3 vCPU-hours."]}}